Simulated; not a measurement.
{"formula": "In4Br3F", "space_group": "Pmn2_1", "property": "orbital make-up of the electronic states", "method": {"name": "r²SCAN+rVV10, with Löwdin's projections of the states", "program": "our DFT code", "known_error": "In our tests on 61 crystals, our DFT code and VASP agreed within 0.05 eV on a centre and 1 point on a share nine times in ten, but another choice of orbitals often changes a share by 10 to 60% of itself, and typically moves a centre by 0.1 eV, or by 0.3 for an early metal's d and 0.7 for a metal's p."}, "notes": ["Our DFT code projects the states on free atoms' orbitals, made orthogonal by Löwdin's method, and our own script averages over energy, so counts and shares are approximate.", "A shell's centre is the mean energy of the middle 80% of its filled states, over all its element's atoms, and its marks are the means around their 10% and 90% points. Its count includes its share of the bonds, so a formally empty shell has one too.", "What a shell has below the lowest energy that is counted, as in the 2s bands of N, O and F, is left out, so its count can be short.", "Energies are from the valence-band top, and states are counted down to −12 eV, or −17 for In 5s. A shell may have gaps between its marks, so its centre is a mean and needn't be a level. Weight in a distant band can pull a mark far out, and the centre too.", "The shares of the highest filled and the lowest empty state are means over any states that are degenerate with them. Those within 0.3 eV can differ, since a flatter band nearby can outweigh that state.", "The rest of the states lies in shells that aren't named, such as most elements' outer s, or in no orbital, as between the atoms.", "These states are calculated without spin–orbit coupling, which would split Br 4p and In 5p.", "The remaining notes are on the crystal's structure and ground state.", "The gap of a halide in r²SCAN+rVV10 is typically 25 to 35% too narrow, by our tests."], "caution": "The crystal's structure or ground state is in some doubt; see the notes after the results.", "values": {"filled_shells": {"In 5s": {"electrons_per_atom": 1.7, "centre_eV": -3.39, "lower_mark_eV": -6.5, "upper_mark_eV": -0.8}, "In 5p": {"electrons_per_atom": 0.9, "centre_eV": -3.72, "lower_mark_eV": -6.0, "upper_mark_eV": -1.5}, "Br 4p": {"electrons_per_atom": 5.3, "centre_eV": -3.31, "lower_mark_eV": -5.1, "upper_mark_eV": -1.7}, "F 2p": {"electrons_per_atom": 5.6, "centre_eV": -5.71, "lower_mark_eV": -6.7, "upper_mark_eV": -3.8}}, "shares_within_0.3_eV_of_the_valence_band_top_percent": {"In 5s": 58, "Br 4p": 31, "In 5p": 8, "F 2p": 1, "the rest": 2}, "shares_within_0.3_eV_of_the_conduction_band_bottom_percent": {"In 5p": 70, "In 5s": 12, "Br 4p": 8, "F 2p": 1, "the rest": 8}, "shares_of_the_highest_filled_state_percent": {"In 5s": 58, "Br 4p": 34, "In 5p": 5, "the rest": 2}, "shares_of_the_lowest_empty_state_percent": {"In 5p": 72, "In 5s": 10, "Br 4p": 7, "F 2p": 2, "the rest": 8}}, "structure": {"cell": {"a": 12.144, "b": 6.273, "c": 6.142}, "sites": [["In", "2a", 0, 0.2211, 0], ["In", "2a", 0, 0.6074, 0.3887], ["In", "4b", 0.1562, 0.7727, 0.9303], ["Br", "2a", 0, 0.0631, 0.5161], ["Br", "4b", 0.253, 0.3293, -0.0075], ["F", "2a", 0, 0.5728, 0.7595]], "relaxed_in": "r²SCAN+rVV10", "starting_structure": "a calculated one from the Alexandria database"}, "ground_state": {"method": "r²SCAN+rVV10", "program": "our DFT code", "energy_above_hull_meV_per_atom": 56, "magnetic_order": "none"}, "notes_on_the_results": {"notes": ["The remaining notes are on the crystal's structure and ground state.", "The crystal's relaxation moved far from the starting structure."]}, "run_times": {"this_property": ["Our DFT code, r²SCAN+rVV10 single point with density of states (16 atoms, 48 k-points, 405-point k-mesh for the density of states): 56 s on 16 vCPUs (Intel Xeon)."]}}